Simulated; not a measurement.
{"formula": "MnHfTiO6", "space_group": "P4_2nm", "property": "orbital make-up of the electronic states", "method": {"name": "r²SCAN+U (U = 1.7 eV on Mn and 1.4 eV on Ti), with Löwdin's projections of the states", "program": "our DFT code", "known_error": "In our tests on eleven compounds of Cr to Ni, VASP's U, which acts on other orbitals than our DFT code's, gave the d states 1 to 9 points more of the valence edge, in one made the lowest empty state another band's, and moved the d states' centre up by up to 0.4 eV and the anion's p down by up to 0.6 in the five where those were compared, while another choice of orbitals often changes a share by 10 to 60% of itself."}, "notes": ["Our DFT code projects the states on free atoms' orbitals, made orthogonal by Löwdin's method, and our own script averages over energy, so counts and shares are approximate.", "A shell's centre is the mean energy of the middle 80% of its filled states, over all its element's atoms, and its marks are the means around their 10% and 90% points. Its count includes its share of the bonds, so a formally empty shell has one too.", "What a shell has below the lowest energy that is counted, as in the 2s bands of N, O and F, is left out, so its count can be short.", "Energies are from the valence-band top, and states are counted down to −12 eV. A shell may have gaps between its marks, so its centre is a mean and needn't be a level. Weight in a distant band can pull a mark far out, and the centre too.", "The U lowers the filled states of the shell that it acts on and raises the empty ones, so these figures depend on its size.", "The shares of the highest filled and the lowest empty state are means over any states that are degenerate with them. Those within 0.3 eV can differ, since a flatter band nearby can outweigh that state.", "The rest of the states lies in shells that aren't named, such as most elements' outer s, or in no orbital, as between the atoms. Most metals' empty p shells aren't projected on, so their neighbours' counts and shares take in part of that weight.", "These states are calculated without spin–orbit coupling, which would split Hf 5d.", "The remaining notes are on the crystal's structure and ground state.", "In our tests on oxides, the gap in r²SCAN with a U missed measured ones by 0.5 eV on average, and was about as often too wide as too narrow.", "r²SCAN+U can choose the wrong magnetic order, or give one to a crystal that really has none."], "values": {"filled_shells": {"Mn 3d": {"electrons_per_atom": 4.7, "centre_eV": -4.3, "lower_mark_eV": -5.9, "upper_mark_eV": -1.7}, "Hf 5d": {"electrons_per_atom": 1.6, "centre_eV": -3.77, "lower_mark_eV": -5.5, "upper_mark_eV": -1.5}, "Ti 3d": {"electrons_per_atom": 1.8, "centre_eV": -3.62, "lower_mark_eV": -5.3, "upper_mark_eV": -1.6}, "O 2p": {"electrons_per_atom": 4.9, "centre_eV": -2.86, "lower_mark_eV": -5.2, "upper_mark_eV": -0.9}}, "shares_within_0.3_eV_of_the_valence_band_top_percent": {"O 2p": 98, "the rest": 1}, "shares_within_0.3_eV_of_the_conduction_band_bottom_percent": {"Mn 3d": 45, "O 2p": 23, "Ti 3d": 20, "Hf 5d": 6, "the rest": 6}, "shares_of_the_highest_filled_state_percent": {"O 2p": 99}, "shares_of_the_lowest_empty_state_percent": {"Mn 3d": 48, "Ti 3d": 22, "O 2p": 17, "Hf 5d": 8, "the rest": 6}}, "structure": {"cell": {"a": 4.616, "c": 9.071}, "sites": [["Mn", "2a", 0, 0, 0], ["Hf", "2a", 0, 0, 0.3322], ["Ti", "2a", 0, 0, 0.666], ["O", "4c", 0.1836, 0.1836, 0.8376], ["O", "4c", 0.1976, 0.1976, 0.1558], ["O", "4c", 0.2052, 0.2052, 0.5078]], "relaxed_in": "r²SCAN+U (U = 1.7 eV on Mn and 1.4 eV on Ti)", "starting_structure": "a calculated one from the Alexandria database"}, "ground_state": {"method": "r²SCAN+U", "program": "our DFT code", "energy_above_hull_meV_per_atom": 58, "magnetic_order": "antiferromagnetic"}, "run_times": {"this_property": ["Our DFT code, r²SCAN+U single point with density of states (36 atoms, 54 k-points, 432-point k-mesh for the density of states, spin-polarised): 4.6 min on 16 vCPUs (AMD EPYC)."]}}